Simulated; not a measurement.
{"formula": "TiGe2O6", "space_group": "C2/c", "property": "point defect", "of": {"defect": "O vacancy", "site_is_one_of": [["O", "8f", 0.1075, 0.0681, 0.6252], ["O", "8f", 0.1346, 0.4768, 0.9442], ["O", "8f", 0.1418, 0.23, 0.2448]]}, "method": {"name": "HSE06 supercell at one k-point, with the atoms held where r²SCAN left them after a search in PBEsol, and corrected for its size", "program": "VASP 6.6.1, with our DFT code for the band gap and the permittivities, and pydefect 0.10.1 for the correction", "known_error": "Seven anion vacancies' levels were 0.5 eV from measured ones on average."}, "notes": ["Charges from +2 to −2 were calculated, in a supercell of 72 atoms whose images lie 10.0 Å apart. There, at one mean-value k-point, away from Γ, VASP relaxed 15 defect structures with PBEsol, and then, with r²SCAN, the best at each charge that the defect held. A relaxation stops, often at its first step in the second functional, once it is predicted to gain under 4 meV more in the first or 8 meV in the second, and that gain is counted. One that runs out of steps may have up to 50 meV left. The size correction (after Kumagai and Oba) uses a static permittivity of 9.3 to 13.0 by axis.", "Only the nearest neighbours are listed, so longer bonds may be left out.", "In such a compound of Ti, HSE06's gap may be too wide as well as too narrow, and the levels' depths err with it.", "The remaining notes are on the crystal's structure and ground state.", "In a wide-gap oxide of Ti, V, Nb, Ta, Mo or W, the gap in r²SCAN is typically 0 to 15% below the measured edge of absorption, by our tests."], "caution": "Some of these results are doubtful; see the notes after them.", "structure": {"cell": {"a": 9.968, "b": 8.89, "c": 5.554, "beta": 109.84}, "sites": [["Ti", "4e", 0, 0.1019, 0.25], ["Ge", "8f", 0.2049, 0.4139, 0.2571], ["O", "8f", 0.1075, 0.0681, 0.6252], ["O", "8f", 0.1346, 0.4768, 0.9442], ["O", "8f", 0.1418, 0.23, 0.2448]], "relaxed_in": "r²SCAN", "starting_structure": "a calculated one from the Alexandria database"}, "values": {"host_band_gap_eV": 5.13, "stable_charges": [2, 0, -1], "transition_levels": [{"charges": "+2/0", "above_valence_band_eV": 3.29, "below_conduction_band_eV": 1.84}, {"charges": "0/-1", "above_valence_band_eV": 3.93, "below_conduction_band_eV": 1.19}]}, "ground_state": {"method": "r²SCAN", "program": "our DFT code", "energy_above_hull_meV_per_atom": 51, "magnetic_order": "none"}, "notes_on_the_results": {"notes": ["VASP then ran HSE06 on four of the defect's structures and on the perfect cell, with the atoms held. Those are the states that were stable in r²SCAN or might become so, and the hybrid hasn't tested any other charge. The valence-band top is the perfect cell's highest level, moved by r²SCAN's step from its k-point to the true top, and the gap of 5.1 eV is HSE06's by our DFT code.", "As the Fermi level rises through the gap, the defect's charge goes from +2 to 0, then −1. (+2/0) lies 3.29 eV above the valence-band top and 1.84 eV below the conduction-band bottom. It takes more than one electron at once (negative U), and there the charge +1 lies 0.82 eV higher. (0/−1) lies 3.93 eV above the valence-band top and 1.19 eV below the conduction-band bottom.", "Counting from the valence-band top, the study from r²SCAN's energies, in the same gap, has (+2/0) at 3.16 eV; (0/−1) at 4.24 eV.", "At a charge of +2, one Ge atom nearby moves 1.1 Å away from the site, and then has 4 O at 1.71 to 1.85 Å. At a charge of 0, its nearest Ge (at first 1.74 Å away) moves about 0.5 Å inwards, and its nearest Ti (at first 1.82 Å away) moves about 0.05 Å outwards. At a charge of −1, with one unpaired electron and 93% of the atoms' spin on one Ti, its nearest Ge (at first 1.74 Å away) moves about 0.5 Å inwards, and its nearest Ti (at first 1.82 Å away) moves about 0.05 Å outwards.", "At a charge of 0 at least one starting structure didn't settle, or rearranged the whole cell, and is left out. It didn't settle on every site, so a lower one may have been missed."]}, "run_times": {"this_property": ["Our DFT code, r²SCAN single point (18 atoms, 36 k-points): 8 s on 4 vCPUs (AMD EPYC).", "Our DFT code, HSE06 single point with band energies (18 atoms, 30 k-points, bands at 3 k-points): 69 s on 16 vCPUs (AMD EPYC).", "Our DFT code, r²SCAN single point with band energies (18 atoms, 90 k-points, bands at 4 k-points): 14 s on 4 vCPUs (AMD EPYC).", "Our DFT code, r²SCAN DFPT Γ-point phonons, permittivity and Born charges with their ground state (18 atoms, 36 k-points, further k-points of its own for the field's response): 34 s on 16 vCPUs (AMD EPYC).", "pydefect, finite-size charge corrections, 17 runs: 2 to 3 s each on 4 vCPUs (AMD EPYC), summing to 42 s.", "Its runs, timed or not, include those on the perfect crystal, and the semilocal search for the defect's structures."]}}